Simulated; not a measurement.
{"formula": "TiSe2O5", "space_group": "C2/c", "property": "refractive index and optical absorption", "method": {"name": "r²SCAN+U+rVV10 by independent particles, moved to HSE06's gap, without excitons, local fields, phonons or spin–orbit coupling", "program": "dft", "known_error": "In our tests on 54 crystals with direct gaps over 1.2 eV, it missed the refractive index measured below the gap by 3% on average, while Abbe numbers were about a quarter too high, and absorption near the edge was often only half the measured."}, "notes": ["Local fields would lower the index and the absorption most for light polarised perpendicular to its chains.", "The onsets share the error of HSE06's gap. In our tests on 25 oxides of early transition metals to which it gave 2 to 4 eV, HSE06 missed the measured gap, mostly an edge of absorption, by 0.4 eV on average, and was usually too wide.", "Coordinates of k are in the reciprocal axes of the conventional cell.", "The remaining notes are on the crystal's structure and ground state.", "In our tests on oxides, the gap in r²SCAN with a U missed measured ones by 0.5 eV on average, and was about as often too wide as too narrow."], "structure": {"cell": {"a": 11.574, "b": 5.712, "c": 7.145, "beta": 110.08}, "sites": [["Ti", "4a", 0, 0, 0], ["Se", "8f", 0.1223, 0.4342, 0.3171], ["O", "4e", 0, 0.9068, 0.25], ["O", "8f", 0.1219, 0.2531, 0.5072], ["O", "8f", 0.1232, 0.2522, 0.1289]], "relaxed_in": "r²SCAN+U+rVV10 (U = 1.4 eV on Ti)", "starting_structure": "a calculated one from the Open Quantum Materials Database"}, "values": {"refractive_index_at_long_wavelengths": 2.35, "electronic_permittivity": 5.54, "refractive_index_at_589_nm": 2.56, "refractive_index_at_589_nm_by_polarisation": {"along b": 2.18, "at 5° from c": 2.61, "nearly perpendicular to the bc plane": 2.83}, "birefringence_at_long_wavelengths": 0.378, "birefringence_at_589_nm": 0.648, "abbe_number": 6.7, "onset_of_direct_absorption_at_1_per_μm_eV": 2.89, "onset_above_band_gap_eV": 0.11, "onset_of_direct_absorption_at_10_per_μm_eV": 2.99, "direct_absorption_at_589_nm_per_μm": 0, "efficiency_of_an_ideal_solar_cell_0.5_μm_thick_by_direct_absorption_percent": 5.6}, "ground_state": {"method": "r²SCAN+U+rVV10", "program": "dft", "energy_above_hull_meV_per_atom": 69, "magnetic_order": "none"}, "notes_on_the_results": {"notes": ["Every transition is moved up by 0.70 eV, which makes the least direct gap 2.89 eV, as in HSE06. The band gap in HSE06 is 2.79 eV, and without phonons nothing is absorbed between the two.", "The transition across r²SCAN+U+rVV10's least direct gap, at a point near k = (0, 0.4, 0), is allowed: its Kane energy 2|p|²/m is 1.15 eV, as a mean over polarisations.", "Some polarisation reaches 1 per μm at 2.89 eV, and each has done so by 3.28 eV. But they don't all reach it at once until 3.56 eV.", "Up to 10 eV, the mean ε₂, smoothed by 0.1 eV, has peaks of 6.6 at 3.2 eV, 5.7 at 4.8 eV, 6.7 at 6.0 eV and 5.4 at 7.9 eV.", "Sunlight (AM1.5G) offers 3.2 mA/cm² above the band gap of 2.79 eV, of which a film 500 nm thick on a mirror, with no reflection at its front, absorbs 2.5 by direct transitions. With only the radiative loss of a perfect absorber with that gap, a film's efficiency would be 5.6%."]}, "run_times": {"this_property": ["HSE06 single point with band energies (16 atoms, 48 k-points, bands at 3 k-points): 25 s on 16 vCPUs (Intel Xeon).", "r²SCAN+U+rVV10 single point with independent-particle optics (16 atoms, 200 k-points, 100-point k-mesh for the optics, 132 bands, k·p interpolation between the k-points): 27 s on 16 vCPUs (AMD EPYC).", "r²SCAN+U+rVV10 single point with independent-particle optics (16 atoms, 200 k-points, 1 k-point for the optics, 34 empty bands): 18 s on 16 vCPUs (AMD EPYC).", "Together these used 19 vCPU-minutes."]}}